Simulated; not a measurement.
{"series": "The hop of an interstitial Ta in crystals with a gap, at the charge 0", "what_changes": "the host", "about": "These values are gathered from the members' own records, and the series may have further members that aren't given here. A pair of members is compared in the methods that have both. The methods disagree on it if two put it in opposite orders, each by more than any stated margin, and it's otherwise too close to tell if one is within that margin. Signs are counted likewise. A percentage is null where the mean size is within the margin. Agreement between methods doesn't show that they're right.", "quantities": [{"quantity": "the migration volume, in Å³", "methods_and_checks": ["Plane-wave PAW DFT, from supercells' stresses, with each method on its own lattice. This kind missed its check against measurements. The main methods missed five measured migration volumes, all small, by 93% of their mean size on average. Only one was in a host with a gap, germanium, where r²SCAN has the right sign but over twice the size. No saddle's anisotropy was checked. A migration volume can depend on the supercell's size, mostly in oxides and Ge. In r²SCAN a larger supercell changed 13 of 77 migration volumes by over 10% and 0.5 Å³, with a median of 19% among those. Ten of them were among the 32 in oxides, and two among the five in Ge."], "members": [{"member": "4H-SiC", "note": "The atom that moves most is Si.", "r²SCAN": 3.8, "HSE06": 3.7, "PBEsol": 3.5}, {"member": "SiGe ordered as zinc blende", "note": "By the search, a change of spin on the way could lower the barrier.", "r²SCAN": 15.3, "HSE06": 14.1, "PBEsol": 17.5}, {"member": "silicon", "note": "By the search, a change of spin on the way could lower the barrier.", "r²SCAN": 14.2, "HSE06": 14.3, "PBEsol": 15.1}, {"member": "zinc-blende BAs", "note": "The atom that moves most is As.", "r²SCAN": 8.0, "HSE06": 7.7, "PBEsol": 7.3}], "agreement": {"margin": 0.7, "all methods": {"on_each_member's_sign": {"agree": 4, "disagree": 0}, "on_each_pair's_order": {"agree": 5, "disagree": 0, "too_close_to_tell": 1}}, "HSE06 against r²SCAN": {"on_each_member's_sign": {"agree": 4, "disagree": 0}, "on_each_pair's_order": {"agree": 5, "disagree": 0, "too_close_to_tell": 1}, "mean_difference": -0.375, "mean_absolute_difference_as_percent_of_the_mean_size": 4.1, "mean_absolute_difference_in_changes_between_members_as_percent_of_their_mean_size": 10.1}, "PBEsol against r²SCAN": {"on_each_member's_sign": {"agree": 4, "disagree": 0}, "on_each_pair's_order": {"agree": 6, "disagree": 0}, "mean_difference": 0.525, "mean_absolute_difference_as_percent_of_the_mean_size": 9.9, "mean_absolute_difference_in_changes_between_members_as_percent_of_their_mean_size": 24.3}}}]}